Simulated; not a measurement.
{"property": "core-level binding energies and their shifts (XPS)", "molecule": "Y(EtCp)3", "molecule_name": "tris(ethylcyclopentadienyl)yttrium", "structure_from": "One conformer of a single free molecule, which r²SCAN+rVV10 in our DFT code relaxed from the learned potential OrbMol's. Some such vapours are largely dimers, and some of these compounds may never have been made.", "series": ["Core levels of compounds of Y, as free molecules, changing the ligands"], "definition": "A binding energy is the energy that takes one electron out of that atom's core shell, with the other electrons relaxed and the nuclei held, as in the main line of an X-ray photoelectron spectrum (XPS). It counts from the vacuum level. A shift is this line less the other, so that a positive one is a higher binding energy. Its initial-state part is the change in the depth of the shell's Kohn–Sham level without a hole, and its final-state part is the rest, which is negative where the hole is better screened. Satellites, multiplets and vibrations are left out.", "method": "Plane-wave PAW DFT in VASP 6.6.1, in r²SCAN, HSE06, RPBE and PBEsol, all on that one structure, with a cutoff of 450 eV, real-space projectors, Gaussian smearing of 0.05 eV and a cube 20 Å wide, with the Coulomb kernel cut off. The PAW files are Y_sv, C and H. Each energy is the difference of two self-consistent total energies, with and without the hole (ΔSCF). The hole is spherical and has no spin, and the rest of the core is frozen. The runs have no spin. The electron leaves the molecule. With a hole the bands' fillings are held, with few or no empty bands, so VASP's warnings of too few bands and of their order are expected. The energy is minimised until a step gains under 3 meV, or for at most 40 steps (twice, if those still gain over 30), in PBEsol from the ground state's orbitals, and then in each other functional from the last one's. That aims at the state which grows out of the ground state, though where the hole pulls an empty level down, electrons can drift into it. Charges are Bader's, from critic2, and count the hole's own. They're only a rough guide to a shift, since a hole makes its atom's basin swell, and the border between two atoms of one element moves easily.", "scale": "The calculation gives only differences, so each functional is made to match one measured line of each element, which no shift depends on: Y 3d5/2 at 155.8 eV from the Fermi level in yttrium (as given by the X-Ray Data Booklet), with HSE06 made to match r²SCAN on YCp3 gas instead; C 1s at 290.84 eV in CH4 gas (as given by Wang and Chong, 2025). ", "known_errors": "Our lab check was on free molecules. r²SCAN missed 90 measured shifts between two gases or two atoms of one by 0.14 eV on average, or 7% of their mean size (HSE06 by 0.16 eV, RPBE by 0.21 eV and PBEsol by 0.17 eV), and by 0.8 at most, and had the right sign in 86 of the 86 of 0.2 eV or more. That met our own marks. It didn't cover all of this molecule's elements. A transition metal's own line in a compound is less sure: r²SCAN missed 6 measured shifts of Ti, Cr, Fe and Co between gases by 0.45 eV on average, or 18% (HSE06 by 0.30 eV). The scale of Y is set in a metallic crystal, and carries over to other materials less well. On such scales r²SCAN's binding energies of gases were off from measurements by -0.1 to +0.1 eV for Sn, -1.2 to -0.3 eV for Ti, -1.1 to -0.3 eV for Cr, +0.3 to +0.4 eV for Fe and +0.2 to +0.9 eV for Co (at most 0.3%), and no other element was tested. A distance between such a line and another element's has that error too, and shifts between like compounds should be surer. On the molecules by which we chose the PAW files, r²SCAN's shifts differed on average from those of all-electron PySCF, whose whole core relaxes, by 0.01 eV for Y (1%; 3 molecules; 0.03 eV in the final-state part alone) and 0.05 eV for C (1%; 10 molecules; 0.03 eV in the final-state part alone). A line also depends on its structure: bonds 0.02 Å shorter moved one molecule's Hf 4f by 0.22 eV.", "lines": [{"line": "Y 3d5/2", "atom": "Y1", "which_is": "Y bonded to 15 C", "atoms_like_it_with_itself": 1, "bond_lengths_ang": {"C": "2.65 to 2.73"}, "binding_energy_eV": {"r²SCAN": 162.31, "HSE06": 162.32, "RPBE": 162.16, "PBEsol": 162.18}, "shifts": [{"from": "free YCp3's Y bonded to 15 C", "eV": {"r²SCAN": -0.36, "HSE06": -0.35, "RPBE": -0.35, "PBEsol": -0.37}, "initial-state_part_in_r²SCAN_eV": -0.2, "final-state_part_in_r²SCAN_eV": -0.16}], "in_r²SCAN": {"bader_charge_without_and_with_the_hole_e": [1.93, 1.98]}}, {"line": "C 1s", "atom": "C2", "which_is": "C bonded to H, 2 C and Y", "atoms_like_it_with_itself": 6, "bond_lengths_ang": {"H": [1.08], "C": [1.41, 1.41], "Y": [2.73]}, "binding_energy_eV": {"r²SCAN": 289.24, "HSE06": 289.3, "RPBE": 289.15, "PBEsol": 289.35}, "shifts": [{"from": "free CH4's C bonded to 4 H", "eV": {"r²SCAN": -1.6, "HSE06": -1.54, "RPBE": -1.69, "PBEsol": -1.49}, "initial-state_part_in_r²SCAN_eV": 0.26, "final-state_part_in_r²SCAN_eV": -1.86}], "in_r²SCAN": {"bader_charge_without_and_with_the_hole_e": [-0.19, -1.26]}}, {"line": "C 1s", "atom": "C3", "which_is": "C bonded to 3 C and Y", "atoms_like_it_with_itself": 3, "bond_lengths_ang": {"C": [1.41, 1.42, 1.5], "Y": [2.71]}, "binding_energy_eV": {"r²SCAN": 289.53, "HSE06": 289.6, "RPBE": 289.43, "PBEsol": 289.68}, "shifts": [{"from": "free CH4's C bonded to 4 H", "eV": {"r²SCAN": -1.31, "HSE06": -1.24, "RPBE": -1.41, "PBEsol": -1.16}, "initial-state_part_in_r²SCAN_eV": 0.59, "final-state_part_in_r²SCAN_eV": -1.9}], "in_r²SCAN": {"bader_charge_without_and_with_the_hole_e": [-0.17, -1.28]}}, {"line": "C 1s", "atom": "C4", "which_is": "C bonded to 2 H and 2 C", "atoms_like_it_with_itself": 3, "bond_lengths_ang": {"H": [1.09, 1.1], "C": [1.5, 1.53]}, "binding_energy_eV": {"r²SCAN": 290.5, "HSE06": 290.53, "RPBE": 290.41, "PBEsol": 290.53}, "shifts": [{"from": "free CH4's C bonded to 4 H", "eV": {"r²SCAN": -0.34, "HSE06": -0.31, "RPBE": -0.43, "PBEsol": -0.31}, "initial-state_part_in_r²SCAN_eV": 0.77, "final-state_part_in_r²SCAN_eV": -1.11}], "in_r²SCAN": {"bader_charge_without_and_with_the_hole_e": [0.03, -1.09]}}, {"line": "C 1s", "atom": "C5", "which_is": "C bonded to 3 H and C", "atoms_like_it_with_itself": 3, "bond_lengths_ang": {"H": [1.09, 1.09, 1.1], "C": [1.53]}, "binding_energy_eV": {"r²SCAN": 290.39, "HSE06": 290.4, "RPBE": 290.31, "PBEsol": 290.38}, "shifts": [{"from": "free CH4's C bonded to 4 H", "eV": {"r²SCAN": -0.45, "HSE06": -0.44, "RPBE": -0.53, "PBEsol": -0.46}, "initial-state_part_in_r²SCAN_eV": 0.56, "final-state_part_in_r²SCAN_eV": -1.01}], "in_r²SCAN": {"bader_charge_without_and_with_the_hole_e": [0.09, -1.09], "range_of_the_like_atoms'_initial-state_shifts_from_this_one_eV": [-0.29, 0.02]}}, {"line": "C 1s", "atom": "C6", "which_is": "C bonded to H, 2 C and Y", "atoms_like_it_with_itself": 6, "bond_lengths_ang": {"H": [1.08], "C": [1.41, 1.42], "Y": [2.65]}, "binding_energy_eV": {"r²SCAN": 289.36, "HSE06": 289.42, "RPBE": 289.26, "PBEsol": 289.47}, "shifts": [{"from": "free CH4's C bonded to 4 H", "eV": {"r²SCAN": -1.48, "HSE06": -1.43, "RPBE": -1.58, "PBEsol": -1.37}, "initial-state_part_in_r²SCAN_eV": 0.36, "final-state_part_in_r²SCAN_eV": -1.84}], "in_r²SCAN": {"bader_charge_without_and_with_the_hole_e": [-0.16, -1.29], "range_of_the_like_atoms'_initial-state_shifts_from_this_one_eV": [-0.02, 0.05]}}], "agreement_of_the_functionals": {"shifts_whose_sign_they_agree_on": 6, "shifts_whose_sign_they_disagree_on": 0, "their_mean_span": "0.15 eV, or 16% of the shifts' mean size"}, "structure": {"about": "In Å. The atoms with lines are numbered.", "atoms": ["Y1 0.00 0.00 0.00", "C2 1.48 -0.61 -2.21", "C3 -2.28 -1.37 -0.55", "C4 -1.37 3.41 0.08", "C5 -2.22 2.83 -1.05", "C6 1.42 1.58 -1.58", "C 2.41 -0.45 -1.15", "C 3.29 -1.51 -0.57", "C 3.19 -1.61 0.95", "C 2.37 0.92 -0.78", "C 0.86 0.62 -2.46", "H 1.28 -1.55 -2.71", "H 4.34 -1.31 -0.85", "H 3.04 -2.47 -1.02", "H 3.85 -2.39 1.35", "H 3.47 -0.67 1.43", "H 2.17 -1.86 1.26", "H 2.98 1.38 -0.01", "H 1.17 2.63 -1.55", "H 0.11 0.82 -3.22", "C -2.00 -1.68 0.80", "C -3.52 -0.71 -1.07", "C -4.60 -1.73 -1.44", "C -1.24 -1.94 -1.34", "C -0.33 -2.58 -0.47", "C -0.79 -2.40 0.85", "H -2.60 -1.38 1.64", "H -3.92 -0.02 -0.32", "H -3.29 -0.10 -1.96", "H -5.50 -1.24 -1.81", "H -4.23 -2.42 -2.20", "H -4.87 -2.33 -0.56", "H -1.18 -1.90 -2.41", "H 0.56 -3.12 -0.77", "H -0.33 -2.79 1.75", "C -1.54 1.36 1.68", "C -0.81 2.38 1.01", "C 0.53 2.27 1.42", "C 0.65 1.18 2.32", "C -0.65 0.63 2.49", "H -2.60 1.19 1.60", "H -1.98 4.12 0.65", "H -0.54 4.00 -0.34", "H -3.07 2.28 -0.65", "H -1.63 2.14 -1.67", "H -2.60 3.61 -1.71", "H 1.34 2.90 1.08", "H 1.55 0.85 2.81", "H -0.90 -0.20 3.14"]}, "run_times": ["the ground state of a molecule in VASP, in PBEsol and then RPBE and then r²SCAN and then HSE06 (49 atoms): 692 s on 16 vCPUs (AMD EPYC).", "a core hole of a molecule in VASP, in PBEsol and then RPBE and then r²SCAN and then HSE06, 6 runs (49 atoms): 626 to 934 s each on 16 vCPUs (AMD EPYC)."]}